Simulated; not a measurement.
{"formula": "Y8ZnP3Te4", "space_group": "R-3m", "property": "Bader charges", "method": {"name": "r²SCAN+rVV10, with Bader's analysis of the density", "program": "our DFT code", "known_error": "In our tests on over 100 crystals, our DFT code's and VASP's mean charges of an element differed by 0.01 e in the median, and by about 0.3 e at most, in perchlorates, where our DFT code's match a calculation with all the electrons."}, "notes": ["Sites are numbered by element in the order of the structure's list, and are given only where an element's atoms differ by 0.05 e or more.", "A Bader charge is not an oxidation state: in a salt it's usually smaller, and in an alloy it also counts how the atoms share the space.", "Our own script averages the atoms' charges, and gives any maximum of the density on a bond between two like atoms of a non-metal or metalloid to those atoms.", "Electrons between the atoms, as in an electride, count as an atom's unless the density has a maximum there.", "The values leave out spin–orbit coupling."], "values": {"mean_charges_e": {"Y": 1.72, "Zn": -1.95, "P": -2.04, "Te": -1.42}, "charges_of_unlike_sites_e": {"Y1": 1.79, "Y2": 1.69}, "mean_basin_volumes_Å3": {"Y": 16.3, "Zn": 32.3, "P": 32.0, "Te": 39.3}}, "structure": {"cell": {"a": 8.295, "c": 20.955}, "sites": [["Y", "6c", 0, 0, 0.263], ["Y", "18h", 0.166, 0.834, 0.594], ["Zn", "3a", 0, 0, 0], ["P", "9e", 0.5, 0, 0], ["Te", "3b", 0, 0, 0.5], ["Te", "9d", 0.5, 0, 0.5]], "relaxed_in": "r²SCAN+rVV10", "starting_structure": "a calculated one from the Alexandria database"}, "ground_state": {"method": "r²SCAN+rVV10", "program": "our DFT code", "energy_above_hull_meV_per_atom": 42, "magnetic_order": "none"}, "run_times": {"this_property": ["Our DFT code, r²SCAN+rVV10 single point with Bader charges (16 atoms, 8×8×8 k-mesh): 28 s on 16 vCPUs (Intel Xeon)."]}}